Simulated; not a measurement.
{"formula": "K3NaAm2O6", "space_group": "C2/c", "property": "orbital make-up of the electronic states", "method": {"name": "r²SCAN, with Löwdin's projections of the states", "program": "our DFT code", "known_error": "In our tests on 61 crystals, our DFT code and VASP agreed within 0.05 eV on a centre and 1 point on a share nine times in ten, but another choice of orbitals often changes a share by 10 to 60% of itself, and typically moves a centre by 0.1 eV, or by 0.3 for an early metal's d and 0.7 for a metal's p."}, "notes": ["Our DFT code projects the states on free atoms' orbitals, made orthogonal by Löwdin's method, and our own script averages over energy, so counts and shares are approximate.", "A shell's centre is the mean energy of the middle 80% of its filled states, over all its element's atoms, and its marks are the means around their 10% and 90% points. Its count includes its share of the bonds, so a formally empty shell has one too.", "What a shell has below the lowest energy that is counted, as in the 2s bands of N, O and F, is left out, so its count can be short.", "Energies are from the valence-band top, and states are counted down to −12 eV, or −17 for K 3p. A shell may have gaps between its marks, so its centre is a mean and needn't be a level. Weight in a distant band can pull a mark far out, and the centre too.", "In reality the 5f states of Am are much changed by spin–orbit coupling and by correlation, which are left out, so their figures are only a rough guide.", "The shares of the highest filled and the lowest empty state are means over any states that are degenerate with them. Those within 0.3 eV can differ, since a flatter band nearby can outweigh that state.", "The rest of the states lies in shells that aren't named, such as most elements' outer s, or in no orbital, as between the atoms. Most metals' empty p shells aren't projected on, so their neighbours' counts and shares take in part of that weight.", "The d shell of Am is wide enough to take in part of the neighbours' states, so its weight in the filled states can be too high.", "The remaining notes are on the crystal's structure and ground state.", "Nearly all the compounds of Am from which the hull is built are copies of like elements' compounds, so a missing competing phase is likelier than usual.", "A partly filled 5f shell has several states in r²SCAN, and a calculation can end in one that is up to 0.1 eV per atom above the lowest, with another gap and another ranking of the magnetic orders. In our tests against measurement, r²SCAN bound trivalent americium too weakly, by about 0.8 eV for each Am atom, and tetravalent by 0.4. So it can make americium divalent where it really isn't.", "r²SCAN puts the filled 5f levels of americium too high and the empty ones too low, so the real gap may be much wider than r²SCAN's, as it was by 1.5 to 2 eV in our tests of three dioxides.", "r²SCAN can choose the wrong magnetic order, or give one to a crystal that really has none."], "caution": "The crystal's structure or ground state is in some doubt; see the notes after the results.", "structure": {"cell": {"a": 6.061, "b": 10.483, "c": 12.408, "beta": 99.22}, "sites": [["K", "4c", 0.25, 0.25, 0], ["K", "8f", 0.2328, 0.078, 0.5001], ["Na", "4e", 0, 0.9148, 0.25], ["Am", "4e", 0, 0.2514, 0.25], ["Am", "4e", 0, 0.5855, 0.25], ["O", "8f", 0.101, 0.4117, 0.1551], ["O", "8f", 0.1538, 0.0993, 0.157], ["O", "8f", 0.1429, 0.267, 0.6525]], "relaxed_in": "r²SCAN", "starting_structure": "a guess, made by putting other elements into another crystal's structure, with its cell estimated from like compounds, by learned potentials and a fit to DFT's volumes"}, "values": {"filled_shells": {"K 3p": {"electrons_per_atom": 5.9, "centre_eV": -13.93, "lower_mark_eV": -14.3, "upper_mark_eV": -13.7}, "Am 6d": {"electrons_per_atom": 1.4, "centre_eV": -3.65, "lower_mark_eV": -4.3, "upper_mark_eV": -2.4}, "Am 5f": {"electrons_per_atom": 5.9, "centre_eV": -1.46, "lower_mark_eV": -3.2, "upper_mark_eV": -0.5}, "O 2p": {"electrons_per_atom": 4.9, "centre_eV": -3.02, "lower_mark_eV": -4.1, "upper_mark_eV": -2.0}}, "shares_within_0.3_eV_of_the_valence_band_top_percent": {"Am 5f": 63, "O 2p": 31, "Am 6d": 2, "the rest": 4}, "shares_within_0.3_eV_of_the_conduction_band_bottom_percent": {"Am 5f": 71, "O 2p": 22, "Am 6d": 2, "the rest": 5}, "shares_of_the_highest_filled_state_percent": {"Am 5f": 58, "O 2p": 37, "Am 6d": 2, "the rest": 4}, "shares_of_the_lowest_empty_state_percent": {"Am 5f": 74, "O 2p": 17, "Am 6d": 3, "the rest": 5}, "other_spins_edge_below_the_valence_band_top_eV": 2.03, "other_spins_edge_above_the_conduction_band_bottom_eV": 2.11, "top_and_bottom_have_opposite_spins": false}, "ground_state": {"method": "r²SCAN", "program": "our DFT code", "energy_above_hull_meV_per_atom": 0, "magnetic_order": "ferromagnetic", "kind_of_order_is_decided_in_this_method": false}, "notes_on_the_results": {"notes": ["The highest energy at which K 3p holds most of the states is −13.61 eV, and the next band begins 9.05 eV above that.", "The remaining notes are on the crystal's structure and ground state.", "The ground state's moments on americium are the spins alone, without the orbital moments that spin–orbit coupling brings. The real moments on americium, and their order, may be quite different, or they may vanish.", "The magnetic order is undecided, since the lowest states are too close to rank with confidence."]}, "run_times": {"this_property": ["Our DFT code, r²SCAN single point with density of states (24 atoms, 108 k-points, 605-point k-mesh for the density of states, spin-polarised): 2.8 min on 16 vCPUs (Intel Xeon)."]}}